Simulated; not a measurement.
{"formula": "Fe14GaGe", "space_group": "Cmmm", "property": "Bader charges", "method": {"name": "r²SCAN, with Bader's analysis of the density", "program": "our DFT code", "known_error": "In our tests on over 100 crystals, our DFT code's and VASP's mean charges of an element differed by 0.01 e in the median, and by about 0.3 e at most, in perchlorates, where our DFT code's match a calculation with all the electrons."}, "notes": ["Sites are numbered by element in the order of the structure's list, and are given only where an element's atoms differ by 0.05 e or more.", "A Bader charge is not an oxidation state: in a salt it's usually smaller, and in an alloy it also counts how the atoms share the space.", "Our own script averages the atoms' charges, and gives any maximum of the density on a bond between two like atoms of a non-metal or metalloid to those atoms.", "Electrons between the atoms, as in an electride, count as an atom's unless the density has a maximum there.", "The remaining notes are on the crystal's structure and ground state.", "r²SCAN puts the magnetic metals Cr, Fe and Co too low in energy beside many of their compounds, so one that has been made can seem unstable, most of all where that element is among its competing phases.", "r²SCAN can give a metal moments that are too large, or that the real one lacks, and can choose the wrong order."], "structure": {"cell": {"a": 5.994, "b": 8.007, "c": 7.979}, "sites": [["Fe", "2a", 0, 0, 0], ["Fe", "2b", 0.5, 0, 0], ["Fe", "4e", 0.25, 0.25, 0], ["Fe", "4f", 0.25, 0.25, 0.5], ["Fe", "8n", 0, 0.2503, 0.2537], ["Fe", "8o", 0.2498, 0, 0.2452], ["Ga", "2c", 0.5, 0, 0.5], ["Ge", "2d", 0, 0, 0.5]], "relaxed_in": "r²SCAN", "starting_structure": "a calculated one from the Alexandria database"}, "values": {"mean_charges_e": {"Fe": 0.04, "Ga": -0.08, "Ge": -0.43}, "charges_of_unlike_sites_e": {"Fe1": 0.0, "Fe2": 0.0, "Fe3": 0.05, "Fe4": 0.03, "Fe5": 0.05, "Fe6": 0.03}, "mean_basin_volumes_Å3": {"Fe": 11.7, "Ga": 12.8, "Ge": 14.7}}, "ground_state": {"method": "r²SCAN", "program": "our DFT code", "energy_above_hull_meV_per_atom": 28, "magnetic_order": "ferromagnetic"}, "run_times": {"this_property": ["Our DFT code, r²SCAN single point with Bader charges (16 atoms, 1,152 k-points, spin-polarised): 3.2 min on 16 vCPUs (AMD EPYC)."]}}